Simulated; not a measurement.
{"formula": "LaPd2Si", "space_group": "Cmcm", "property": "orbital make-up of the electronic states", "method": {"name": "r²SCAN, with Löwdin's projections of the states", "program": "our DFT code", "known_error": "In our tests on 61 crystals, our DFT code and VASP agreed within 0.05 eV on a centre and 1 point on a share nine times in ten, but another choice of orbitals often changes a share by 10 to 60% of itself, and typically moves a centre by 0.1 eV, or by 0.3 for an early metal's d and 0.7 for a metal's p."}, "notes": ["Our DFT code projects the states on free atoms' orbitals, made orthogonal by Löwdin's method, and our own script averages over energy, so counts and shares are approximate.", "A shell's centre is the mean energy of the middle 80% of its filled states, over all its element's atoms, and its marks are the means around their 10% and 90% points. Its count includes its share of the bonds, so a formally empty shell has one too.", "Energies are from the Fermi level, and states are counted down to −12 eV, or −17 for La 5d and Si 3p. A shell may have gaps between its marks, so its centre is a mean and needn't be a level. Weight in a distant band can pull a mark far out, and the centre too.", "Densities of states are of both spins, and are converged to about 5%, except beside narrow peaks and in dips. Those at the Fermi level are averaged over about 0.1 eV, so beside a steep edge they take in its tail.", "The rest of the states lies in shells that aren't named, such as most elements' outer s, or in no orbital, as between the atoms. Most metals' empty p shells aren't projected on, so their neighbours' counts and shares take in part of that weight.", "The d shell of La is wide enough to take in part of the neighbours' states, so its weight in the filled states and at the Fermi level can be too high.", "The f shell of La is empty in the free atom, so its count is mixed in from other states, and its weight in the filled states and at the Fermi level depends much on the projection."], "structure": {"cell": {"a": 4.084, "b": 10.923, "c": 6.999}, "sites": [["La", "4c", 0, 0.0618, 0.25], ["Pd", "8f", 0, 0.3387, 0.0534], ["Si", "4c", 0, 0.7806, 0.25]], "relaxed_in": "r²SCAN", "starting_structure": "a calculated one from the Alexandria database"}, "values": {"filled_shells": {"La 5d": {"electrons_per_atom": 2.1, "centre_eV": -2.37, "lower_mark_eV": -6.4, "upper_mark_eV": -0.3}, "La 4f": {"electrons_per_atom": 0.2, "centre_eV": -2.07, "lower_mark_eV": -4.9, "upper_mark_eV": -0.2}, "Pd 4d": {"electrons_per_atom": 9.2, "centre_eV": -3.46, "lower_mark_eV": -5.1, "upper_mark_eV": -2.0}, "Si 3p": {"electrons_per_atom": 2.8, "centre_eV": -3.39, "lower_mark_eV": -5.5, "upper_mark_eV": -0.5}}, "states_at_the_fermi_level_per_eV_per_atom": 0.59, "mean_states_per_eV_per_atom_in_ranges_from_the_fermi_level": {"−1.5 to 0 eV": 0.51, "−0.3 to 0 eV": 0.61, "0 to 0.3 eV": 0.54, "0 to 1.5 eV": 0.52}, "shares_at_the_fermi_level_percent": {"La 5d": 35, "Si 3p": 25, "Pd 4d": 20, "La 4f": 4, "the rest": 16}, "states_at_the_fermi_level_per_eV_per_atom_of_its_element": {"La 5d": 0.84, "La 4f": 0.083, "Pd 4d": 0.24, "Si 3p": 0.58}}, "ground_state": {"method": "r²SCAN", "program": "our DFT code", "energy_above_hull_meV_per_atom": 80, "magnetic_order": "none"}, "notes_on_the_results": {"notes": ["Within 1.5 eV of the Fermi level the density of states, per eV and atom and averaged over about 0.1 eV, is highest (0.69) at +1.10 eV. Within 1.5 eV of the Fermi level it is lowest (0.39) at −0.75 eV.", "The remaining notes are on the crystal's structure and ground state.", "The crystal lies 80 meV per atom above another structure of this formula, one from OQMD in space group Cmcm too but with its atoms arranged differently."]}, "run_times": {"this_property": ["Our DFT code, r²SCAN single point with density of states (8 atoms, 405 k-points, 2,890-point k-mesh for the density of states): 37 s on 16 vCPUs (Intel Xeon)."]}}